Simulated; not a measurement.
{"formula": "Y5Au2Bi", "space_group": "I4/mcm", "property": "Bader charges", "method": {"name": "r²SCAN, with Bader's analysis of an all-electron density by linearised augmented plane waves (LAPW), on the structure that was relaxed by PAW", "program": "The DFT code, after a first analysis in the DFT code", "known_error": "LAPW is used since a first analysis by PAW showed a very flat density between the atoms. There a small change of the density can create, remove or multiply the electrons outside the atoms, and the DFT code warns that even a small error or strain can change an atom's charge by over 1 e. We give no figure for LAPW's own error, and these values are for one functional, one volume and one k-mesh, and for its default basis. A larger basis can still change or remove a faint maximum."}, "notes": ["Sites are numbered by element in the order of the structure's list, and are given only where an element's atoms differ by 0.05 e or more.", "A Bader charge is not an oxidation state: in a salt it's usually smaller, and in an alloy it also counts how the atoms share the space.", "Our own script averages the atoms' charges, and gives any maximum of the density on a bond between two like atoms of a non-metal or metalloid to those atoms.", "Electrons between the atoms, as in an electride, count as an atom's unless the density has a maximum there.", "The values leave out spin–orbit coupling."], "structure": {"cell": {"a": 8.129, "c": 13.156}, "sites": [["Y", "4c", 0, 0, 0], ["Y", "16l", 0.1549, 0.6549, 0.1396], ["Au", "8h", 0.3623, 0.8623, 0], ["Bi", "4a", 0, 0, 0.25]], "relaxed_in": "r²SCAN", "starting_structure": "a calculated one from the Alexandria database"}, "values": {"mean_charges_e": {"Y": 1.47, "Au": -2.5, "Bi": -2.1}, "charges_of_unlike_sites_e": {"Y1": 1.61, "Y2": 1.43}, "mean_basin_volumes_Å3": {"Y": 19.1, "Au": 36.6, "Bi": 45.8}, "electrons_outside_the_atoms_per_formula_unit": 0.24}, "ground_state": {"method": "r²SCAN", "program": "dft", "energy_above_hull_meV_per_atom": 7, "magnetic_order": "none"}, "notes_on_the_results": {"notes": ["The density has maxima away from the nuclei, whose 0.24 electrons per formula unit belong to no atom.", "Those maxima are faint: on the way to a nearby nucleus the density falls by at most 0.82%. The charges of a formula unit's atoms add up to the electrons outside the atoms, and so depend on them too.", "No other run in this record confirms LAPW's figures."]}, "run_times": {"this_property": ["r²SCAN single point with Bader charges (16 atoms, 200 k-points): 26 s on 4 vCPUs (AMD EPYC).", "r²SCAN all-electron LAPW single point with Bader charges (16 atoms, 200 k-points): 4.0 min on 4 vCPUs (Intel Xeon).", "Together these used 18 vCPU-minutes."]}}